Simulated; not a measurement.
{"series": "Capture at the levels of Mo_i in zinc-blende GaAs", "what_changes": "the charge", "about": "These values are gathered from the members' own records, and the series may have further members that aren't given here. A pair of members is compared in the methods that have both. The methods disagree on it if two put it in opposite orders, each by more than any stated margin, and it's otherwise too close to tell if one is within that margin. Signs are counted likewise. A percentage is null where the mean size is within the margin. Agreement between methods doesn't show that they're right.", "quantities": [{"quantity": "the level above the valence band, in eV", "methods_and_checks": ["DFT, in supercells of 120 to 224 sites, with the screened hybrid HSE06, r²SCAN with 1/ε∞ of exact exchange (DD-r²SCAN), the middle-range hybrid HISS and plain r²SCAN. Each has its own band edges and its own curves, along the line between the two charges' minima. A small v is a vacancy. HSE06's levels passed their lab check, missing 55 measured ones, mostly in Si, Ge and GaN, by 0.13 eV on average (10% of the gap), while HISS's and r²SCAN's failed it. HSE06's differences within a host missed by 0.14 eV, nearly their own mean size, its only three in oxides were about 0.4 eV too shallow, and no gate oxide or silicon nitride was checked."], "members": [{"member": "(+2/+1)", "HSE06": 0.37, "DD-r²SCAN": 0.37, "HISS": 0.54, "r²SCAN": 0.19}, {"member": "(+1/0)", "HSE06": 0.86, "DD-r²SCAN": 0.85, "HISS": 1.1}]}, {"quantity": "the mean of the two charges' relaxation energies, in eV", "methods_and_checks": ["DFT, in supercells of 120 to 224 sites, with the screened hybrid HSE06, r²SCAN with 1/ε∞ of exact exchange (DD-r²SCAN), the middle-range hybrid HISS and plain r²SCAN. Each has its own band edges and its own curves, along the line between the two charges' minima. A small v is a vacancy. These missed their lab check: 20 in HSE06, mostly in GaN, were too large by 0.17 eV on average (53% of their mean), as an offset and not a factor, though changes within a host were good to 28%."], "members": [{"member": "(+2/+1)"}, {"member": "(+1/0)"}]}, {"quantity": "the classical barrier to capturing an electron, in eV, where the level is in the gap and the curves give one under 2.5", "methods_and_checks": ["DFT, in supercells of 120 to 224 sites, with the screened hybrid HSE06, r²SCAN with 1/ε∞ of exact exchange (DD-r²SCAN), the middle-range hybrid HISS and plain r²SCAN. Each has its own band edges and its own curves, along the line between the two charges' minima. A small v is a vacancy. These missed their lab check: half of 16 in HSE06 were 0.12 to 2.3 eV where the measured activation energy is under 0.09, so a high one doesn't show that the real capture is slow."], "members": [{"member": "(+2/+1)", "note": "HSE06's, DD-r²SCAN's, HISS's and r²SCAN's rest on an extended curve."}, {"member": "(+1/0)", "r²SCAN": 0.06}]}, {"quantity": "the classical barrier to capturing a hole, in eV, where the level is in the gap and the curves give one under 2.5", "methods_and_checks": ["DFT, in supercells of 120 to 224 sites, with the screened hybrid HSE06, r²SCAN with 1/ε∞ of exact exchange (DD-r²SCAN), the middle-range hybrid HISS and plain r²SCAN. Each has its own band edges and its own curves, along the line between the two charges' minima. A small v is a vacancy. These missed their lab check: half of 16 in HSE06 were 0.12 to 2.3 eV where the measured activation energy is under 0.09, so a high one doesn't show that the real capture is slow."], "members": [{"member": "(+2/+1)", "note": "HSE06's, DD-r²SCAN's, HISS's and r²SCAN's rest on an extended curve.", "HSE06": 0.08, "DD-r²SCAN": 0.09, "r²SCAN": 0.0}, {"member": "(+1/0)", "note": "HSE06's, DD-r²SCAN's, HISS's and r²SCAN's rest on an extended curve."}]}]}